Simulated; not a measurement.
{"formula": "LiIr5Be6", "space_group": "Immm", "property": "Bader charges", "method": {"name": "r²SCAN, with Bader's analysis of the density", "program": "our DFT code", "known_error": "In our tests on over 100 crystals, our DFT code's and VASP's mean charges of an element differed by 0.01 e in the median, and by about 0.3 e at most, in perchlorates, where our DFT code's match a calculation with all the electrons."}, "notes": ["Sites are numbered by element in the order of the structure's list, and are given only where an element's atoms differ by 0.05 e or more.", "A Bader charge is not an oxidation state: in a salt it's usually smaller, and in an alloy it also counts how the atoms share the space.", "Our own script averages the atoms' charges, and gives any maximum of the density on a bond between two like atoms of a non-metal or metalloid to those atoms.", "Electrons between the atoms, as in an electride, count as an atom's unless the density has a maximum there.", "The values leave out spin–orbit coupling."], "values": {"mean_charges_e": {"Li": 0.84, "Ir": -2.08, "Be": 1.59}, "charges_of_unlike_sites_e": {"Ir1": -2.11, "Ir2": -2.02, "Ir3": -2.12}, "mean_basin_volumes_Å3": {"Li": 2.8, "Ir": 22.6, "Be": 2.0}}, "structure": {"cell": {"a": 3.914, "b": 5.634, "c": 11.622}, "sites": [["Li", "2a", 0, 0, 0], ["Ir", "2d", 0.5, 0, 0.5], ["Ir", "4i", 0, 0, 0.3305], ["Ir", "4j", 0.5, 0, 0.1521], ["Be", "4h", 0, 0.2229, 0.5], ["Be", "8l", 0, 0.2625, 0.1729]], "relaxed_in": "r²SCAN", "starting_structure": "a calculated one from the Alexandria database"}, "ground_state": {"method": "r²SCAN", "program": "our DFT code", "energy_above_hull_meV_per_atom": 9, "magnetic_order": "none"}, "run_times": {"this_property": ["Our DFT code, r²SCAN single point with Bader charges (12 atoms, 648 k-points): 55 s on 4 vCPUs (Intel Xeon)."]}}